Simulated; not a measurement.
{"formula": "MgMnHfS4", "space_group": "Imma", "property": "orbital make-up of the electronic states", "method": {"name": "r²SCAN, with Löwdin's projections of the states", "program": "our DFT code", "known_error": "In our tests on 61 crystals, our DFT code and VASP agreed within 0.05 eV on a centre and 1 point on a share nine times in ten, but another choice of orbitals often changes a share by 10 to 60% of itself, and typically moves a centre by 0.1 eV, or by 0.3 for an early metal's d and 0.7 for a metal's p."}, "notes": ["Our DFT code projects the states on free atoms' orbitals, made orthogonal by Löwdin's method, and our own script averages over energy, so counts and shares are approximate.", "A shell's centre is the mean energy of the middle 80% of its filled states, over all its element's atoms, and its marks are the means around their 10% and 90% points. Its count includes its share of the bonds, so a formally empty shell has one too.", "Energies are from the valence-band top, and states are counted down to −12 eV, or −17 for Hf 5d and S 3p. A shell may have gaps between its marks, so its centre is a mean and needn't be a level. Weight in a distant band can pull a mark far out, and the centre too.", "The shares of the highest filled and the lowest empty state are means over any states that are degenerate with them. Those within 0.3 eV can differ, since a flatter band nearby can outweigh that state.", "The rest of the states lies in shells that aren't named, such as most elements' outer s, or in no orbital, as between the atoms. Most metals' empty p shells aren't projected on, so their neighbours' counts and shares take in part of that weight.", "These states are calculated without spin–orbit coupling, which would split Hf 5d.", "The remaining notes are on the crystal's structure and ground state.", "r²SCAN can choose the wrong magnetic order, or give one to a crystal that really has none."], "caution": "The crystal's structure or ground state is in some doubt; see the notes after the results.", "structure": {"cell": {"a": 7.431, "b": 7.496, "c": 10.738}, "sites": [["Mg", "4e", 0, 0.25, 0.6403], ["Mn", "4c", 0.25, 0.25, 0.25], ["Hf", "4a", 0, 0, 0], ["S", "8h", 0, 0.0189, 0.2354], ["S", "8i", 0.2361, 0.25, 0.0016]], "relaxed_in": "r²SCAN", "starting_structure": "a calculated one from the Alexandria database"}, "values": {"filled_shells": {"Mn 3d": {"electrons_per_atom": 5.3, "centre_eV": -2.89, "lower_mark_eV": -4.3, "upper_mark_eV": -0.9}, "Hf 5d": {"electrons_per_atom": 2.5, "centre_eV": null, "lower_mark_eV": null, "upper_mark_eV": -2.4}, "S 3p": {"electrons_per_atom": 5.0, "centre_eV": -3.39, "lower_mark_eV": -5.1, "upper_mark_eV": -1.6}}, "shares_within_0.3_eV_of_the_valence_band_top_percent": {"S 3p": 53, "Mn 3d": 33, "Hf 5d": 10, "the rest": 4}, "shares_within_0.3_eV_of_the_conduction_band_bottom_percent": {"Hf 5d": 74, "S 3p": 9, "Mn 3d": 2, "the rest": 15}, "shares_of_the_highest_filled_state_percent": {"S 3p": 57, "Mn 3d": 32, "Hf 5d": 8, "the rest": 2}, "shares_of_the_lowest_empty_state_percent": {"Hf 5d": 74, "S 3p": 5, "Mn 3d": 3, "the rest": 18}}, "ground_state": {"method": "r²SCAN", "program": "our DFT code", "energy_above_hull_meV_per_atom": 44, "magnetic_order": "antiferromagnetic"}, "notes_on_the_results": {"notes": ["Part of Hf 5d lies far down, among the s bands, which pull its lower mark down to −12.8 eV, and can pull its centre too, which comes out at −4.90 eV, so neither is given as a value.", "The remaining notes are on the crystal's structure and ground state.", "Without a U, the gap in r²SCAN of a compound with moments on an open d shell can be several times too narrow."]}, "run_times": {"this_property": ["Our DFT code, r²SCAN single point with density of states (28 atoms, 48 k-points, 384-point k-mesh for the density of states, spin-polarised): 93 s on 16 vCPUs (AMD EPYC)."]}}